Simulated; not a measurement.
{"formula": "Tl2GeS3", "space_group": "P-1", "property": "band gap", "method": {"name": "HSE06, without phonons or spin–orbit coupling, but for the values that name the coupling", "program": "dft", "known_error": "In our tests on 150 semiconductors to which it gave 1 to 4 eV, HSE06 missed the measured gap by 0.3 eV on average, and was up to about 1 eV too narrow in ionic ones."}, "notes": ["HSE06's band edges were sought on its k-mesh, at points where the ground state's bands lie at or near their edges, and where its own levels pointed to a narrower gap. So a place that symmetry doesn't fix is usually taken from those bands, and is only rough.", "The change that spin–orbit coupling makes to the gap is from HSE06 made self-consistent with it.", "In our tests on 16 gaps under 4 eV, HSE06 with the coupling was 0.2 eV narrower than measured on average, and it can be 1 eV narrower in an ionic crystal.", "Coordinates of k are in the reciprocal axes of the conventional cell."], "caution": "The crystal's structure or ground state is in some doubt; see the notes after the results.", "values": {"band_gap_eV": 2.19, "gap_type": "indirect", "valence_top_at": "near k = (0.59, 0.34, −0.02)", "conduction_bottom_at": "near k = (−0.02, 0.2, 0.44)", "least_direct_gap_eV": 2.43, "least_direct_gap_at": "zone-boundary point k = (0.5, 0.5, 0)", "band_gap_with_spin_orbit_eV": 2.12, "least_direct_gap_with_spin_orbit_eV": 2.31}, "measured": ["Measured: band gap 2.3 eV."], "structure": {"cell": {"a": 6.699, "b": 6.655, "c": 8.385, "alpha": 90.83, "beta": 68.78, "gamma": 67.44}, "sites": [["Tl", "2i", 0.1131, 0.059, 0.1714], ["Tl", "2i", 0.2548, 0.3127, 0.6126], ["Ge", "2i", 0.4307, 0.4527, 0.1862], ["S", "2i", 0.2375, 0.5284, 0.0046], ["S", "2i", 0.2454, 0.7114, 0.4142], ["S", "2i", 0.4907, 0.8842, 0.7663]], "relaxed_in": "r²SCAN+rVV10", "starting_structure": "a calculated one from the Materials Project"}, "ground_state": {"method": "r²SCAN+rVV10", "program": "dft", "energy_above_hull_meV_per_atom": 0, "band_gap_eV": 1.74, "band_gap_with_spin_orbit_eV": 1.69, "magnetic_order": "none"}, "notes_on_the_results": {"notes": ["The remaining notes are on the crystal's structure and ground state.", "Learned potentials relaxed some other structures of this formula and put them higher, and DFT didn't calculate them, so one may still be lower."]}, "run_times": {"this_property": ["HSE06 single point with band energies, 2 runs (12 atoms): 12 s (12 k-points, bands at 3 k-points) and 39 s (36 k-points, bands at 8 k-points) on 16 vCPUs (AMD EPYC).", "HSE06+SOC single point with band energies (12 atoms, 12 k-points, bands at 3 k-points): 2.0 min on 16 vCPUs (AMD EPYC).", "Together these used 45 vCPU-minutes."]}}